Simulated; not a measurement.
{"formula": "CsRu(SO4)2", "space_group": "C2/m", "property": "Bader charges", "method": {"name": "r²SCAN, with Bader's analysis of the density", "program": "our DFT code", "known_error": "In our tests on over 100 crystals, our DFT code's and VASP's mean charges of an element differed by 0.01 e in the median, and by about 0.3 e at most, in perchlorates, where our DFT code's match a calculation with all the electrons."}, "notes": ["Sites are numbered by element in the order of the structure's list, and are given only where an element's atoms differ by 0.05 e or more.", "A Bader charge is not an oxidation state: in a salt it's usually smaller, and in an alloy it also counts how the atoms share the space.", "Our own script averages the atoms' charges, and gives any maximum of the density on a bond between two like atoms of a non-metal or metalloid to those atoms.", "The remaining notes are on the crystal's structure and ground state.", "r²SCAN can choose the wrong magnetic order, or give one to a crystal that really has none."], "caution": "The crystal's structure or ground state is in some doubt; see the notes after the results.", "values": {"mean_charges_e": {"Cs": 0.93, "Ru": 1.73, "S": 4.06, "O": -1.35}, "charges_of_unlike_sites_e": {"O1": -1.35, "O2": -1.41, "O3": -1.31}, "mean_basin_volumes_Å3": {"Cs": 36.0, "Ru": 12.0, "S": 3.6, "O": 15.0}}, "structure": {"cell": {"a": 8.177, "b": 5.218, "c": 8.652, "beta": 96.27}, "sites": [["Cs", "2a", 0, 0, 0], ["Ru", "2c", 0, 0, 0.5], ["S", "4i", 0.38, 0, 0.6783], ["O", "4i", 0.2536, 0, 0.5442], ["O", "4i", 0.3205, 0, 0.8299], ["O", "8j", 0.0098, 0.2696, 0.3318]], "relaxed_in": "r²SCAN", "starting_structure": "a calculated one from the Open Quantum Materials Database"}, "ground_state": {"method": "r²SCAN", "program": "our DFT code", "energy_above_hull_meV_per_atom": 0, "magnetic_order": "antiferromagnetic"}, "notes_on_the_results": {"notes": ["The basins leave out 5% of the cell, where the density is under 0.001 electrons per bohr³.", "The remaining notes are on the crystal's structure and ground state.", "Without a U, the gap in r²SCAN of a compound with moments on an open d shell can be several times too narrow.", "The ground state leaves out spin–orbit coupling, which is strong on Ru, and can change or remove the moments, and with them the order and any gap."]}, "run_times": {"this_property": ["Our DFT code, r²SCAN single point with Bader charges (24 atoms, 128 k-points, spin-polarised): 46 s on 16 vCPUs (AMD EPYC)."]}}